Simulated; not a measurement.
{"reaction": "AlMe2I → AlMe2 + I", "what": "Loss of I from iododimethylaluminium as a radical, in the gas", "ligands": {"Me": "methyl"}, "about": "Each species is calculated as one uncharged molecule in vacuum, in its lowest form found, whatever its form in a real solid, liquid or vapour. Molecules are chosen to fill series, and some have never been made.", "series": ["Loss of I from MMe2I as a radical, in the gas", "Loss of X from AlMe2X as a radical, in the gas", "Loss of I from AlIZ2 as a radical, in the gas"], "method": {"program": "The DFT code, in Gaussian basis sets, with all electrons and scalar relativity (X2C).", "structures": "Shapes, conformers and spins were searched with the learned potential OrbMol-v2. The lowest few of each spin were then relaxed in PBE0-D3(BJ), which also gave the harmonic vibrations. That used x2c-TZVPPall on C and H, and the energies' basis on other atoms.", "energies": "Single points on those structures, each with a search for lower electronic states, in x2c-TZVPPall (quadruple zeta from K on) with added diffuse functions, and with no counterpoise correction. Open shells are unrestricted, and so is a singlet where that lowers it. Each species has the spin that is lowest in ωB97M-V, which is the main method. ωB97M(2) is a double hybrid.", "CCSD(T)": "On restricted Hartree–Fock orbitals, in x2c-TZVPPall, plus MP2's change on going to x2c-QZVPPall with added diffuse functions. Hf to Hg instead have cc-pwCVTZ-PP and cc-pwCVQZ-PP, with core potentials. The valence is correlated, with any shells just under it, and the rest is frozen. It isn't extrapolated to a complete basis.", "thermal_terms": "An ideal gas at 1 bar, of rigid rotors with PBE0-D3(BJ)'s unscaled harmonic vibrations. The entropy of modes under about 100 cm⁻¹ is damped by Grimme's formula. Only one conformer counts, so entropies and free energies of floppy molecules are rough. All the methods share these terms, and the spin–orbit shift.", "charges_and_bond_orders": "Intrinsic charges and spin populations come from the DFT code's own form of intrinsic atomic orbitals, and bond orders are Wiberg–Mayer indices in similar orbitals.", "spin_orbit_coupling": "Its shift is that of self-consistent two-component PBE0, in a triple-zeta basis with spin–orbit core potentials on heavy atoms. A light degenerate radical has its first-order lowering instead, and a free F, Cl or Br atom has its hydride's shift plus that lowering (an atom's from the DFT code's built-in PBE atom)."}, "check_against_measurements": "This reaction counts as unchecked, as the check had too few cases like it. On 36 measured main-group bond enthalpies (nearly all to H, halogens or alkyls, and none of them to Ga or In), ωB97M-V is off by a mean of 10 kJ/mol (3.1%), and passes the marks that were set beforehand.", "check_of_the_search": "Of 139 random reactions that were searched again, with 2.5 times the effort and other random starts, 0 of 263 species and 2 of 32 saddles came out over 4 kJ/mol lower. The largest fall in a barrier was 41 kJ/mol (13%). The reaction enthalpies moved by a mean of 0.1 kJ/mol (0.04%). That leaves out 1 whose repeat hadn't ended.", "products_less_reactants": {"enthalpy_at_298_K_kJ_per_mol": {"ωB97M-V": 360.7, "PBE0-D3(BJ)": 354.6, "r²SCAN-D4": 352.8, "ωB97M(2)": 366.6, "CCSD(T)": 363.7}, "agreement": "The 5 values agree on its sign. They span 14 kJ/mol, or 4% of ωB97M-V's.", "its_parts_kJ_per_mol": {"ωB97M-V electronic energy": 397.1, "spin–orbit shift": -32.2, "PBE0-D3(BJ) zero-point energy": -5.9, "heating to 298 K": 1.8}, "PBE0-D3(BJ)_entropy_at_298_K_J_per_mol_K": 121, "ωB97M-V_Gibbs_energy_at_1_bar_kJ_per_mol": {"298 K": 325, "500 K": 299, "700 K": 274}, "D3(BJ)_dispersion's_part_of_PBE0's_value_kJ_per_mol": 6.1}, "the_broken_bond_in_PBE0-D3(BJ)": {"ligand": "I", "distances_Å": {"Al–I": 2.496}, "bond_order": 1.08, "relaxed_force_constant_N_per_m": 155, "ligand's_intrinsic_charge_e": -0.24, "ligand's_Bader_charge_e": -0.78, "electronic_energy_to_part_the_unrelaxed_fragments_kJ_per_mol": 393, "their_relaxation_afterwards_kJ_per_mol": {"the rest": -3, "the ligand": 0}}, "ceilings_on_the_rate": {"method": "A rough ceiling, as no path was searched: the equilibrium constant, times the rate at which the two products would rejoin if every collision of hard spheres 5 Å across did so, and at most kT/h. A barrier to rejoining, a change of spin or the need to line up makes the real rate lower, perhaps by powers of ten. It's the forward rate alone, in the high-pressure limit, so a small molecule at a reactor's pressure can be far slower, and a surface far faster. The rates aren't checked against measurements, and an error of 10 kJ/mol changes one 8-fold at 300 °C. The methods share their entropies, whose error can be tenfold too, and isn't in the spread.", "200 °C": {"log10_of_the_rate_per_s": {"ωB97M-V": -23.6, "PBE0-D3(BJ)": -23.0, "r²SCAN-D4": -22.8, "ωB97M(2)": -24.3, "CCSD(T)": -24.0}, "spread_across_methods_in_powers_of_ten": 1.5, "in_ωB97M-V": {"set_by": "the products' parting", "ΔH_kJ_per_mol": 361, "log10_of_the_prefactor_of_exp(−ΔH/RT)_per_s": 16.2}}, "300 °C": {"log10_of_the_rate_per_s": {"ωB97M-V": -16.7, "PBE0-D3(BJ)": -16.2, "r²SCAN-D4": -16.0, "ωB97M(2)": -17.3, "CCSD(T)": -17.0}, "spread_across_methods_in_powers_of_ten": 1.3, "in_ωB97M-V": {"set_by": "the products' parting", "ΔH_kJ_per_mol": 361, "log10_of_the_prefactor_of_exp(−ΔH/RT)_per_s": 16.1}}, "400 °C": {"log10_of_the_rate_per_s": {"ωB97M-V": -11.8, "PBE0-D3(BJ)": -11.4, "r²SCAN-D4": -11.2, "ωB97M(2)": -12.3, "CCSD(T)": -12.1}, "spread_across_methods_in_powers_of_ten": 1.1, "in_ωB97M-V": {"set_by": "the products' parting", "ΔH_kJ_per_mol": 360, "log10_of_the_prefactor_of_exp(−ΔH/RT)_per_s": 16.1}}}, "species": [{"species": "AlMe2I", "name": "iododimethylaluminium", "formula": "C2H6AlI", "spin": "singlet", "starts_relaxed": {"by the learned potential": 16, "by DFT, until clearly higher": 1}, "in_PBE0-D3(BJ)": {"bonds_to_the_centre": [{"ligand": "Me", "count": 2, "distances_Å": {"Al–C": 1.942}, "bond_order": 0.84, "relaxed_force_constant_N_per_m": 236, "ligand's_intrinsic_charge_e": -0.36}, {"ligand": "I", "count": 1, "distances_Å": {"Al–I": 2.496}, "bond_order": 1.08, "relaxed_force_constant_N_per_m": 155, "ligand's_intrinsic_charge_e": -0.24}], "angles_degrees": {"C–Al–C": [126], "C–Al–I": [117, 118]}, "centre's_charge_e": {"intrinsic": 0.97, "Bader": 2.25}, "dipole_moment_D": 2.17, "highest_filled_level_eV": -7.33, "orbital_gap_eV": 6.35, "zero_point_energy_kJ_per_mol": 188.4, "entropy_at_298_K_J_per_mol_K": 371, "strongest_harmonic_infrared_bands_[cm⁻¹,km/mol]": [[310, 40], [682, 46], [721, 80], [744, 176], [1216, 43]], "atoms_Å": "Al 0.000 0.000 0.000; C -1.184 -0.502 -1.456; H -2.005 -1.138 -1.123; H -0.638 -1.022 -2.248; H -1.620 0.395 -1.908; C 1.758 0.802 -0.196; H 2.182 0.637 -1.189; H 2.458 0.420 0.551; H 1.691 1.883 -0.042; I -0.821 -0.345 2.332"}}, {"species": "AlMe2", "name": "dimethylaluminium", "formula": "C2H6Al", "spin": "doublet", "⟨S²⟩_in_ωB97M-V": 0.751, "starts_relaxed": {"by the learned potential": 16, "by DFT, until clearly higher": 1}, "in_PBE0-D3(BJ)": {"bonds_to_the_centre": [{"ligand": "Me", "count": 2, "distances_Å": {"Al–C": 1.969}, "bond_order": 0.87, "relaxed_force_constant_N_per_m": 207, "ligand's_intrinsic_charge_e": -0.38}], "angles_degrees": {"C–Al–C": [118]}, "centre's_charge_e": {"intrinsic": 0.76, "Bader": 1.49}, "centre's_intrinsic_spin_population": 0.82, "dipole_moment_D": 0.43, "highest_filled_level_eV": -4.98, "orbital_gap_eV": 3.22, "zero_point_energy_kJ_per_mol": 182.5, "entropy_at_298_K_J_per_mol_K": 312, "strongest_harmonic_infrared_bands_[cm⁻¹,km/mol]": [[672, 60], [738, 74], [1185, 15], [3021, 20], [3096, 20]], "atoms_Å": "Al 0.000 0.000 0.000; C 1.318 0.238 1.444; H 0.907 0.658 2.362; H 1.767 -0.732 1.685; H 2.128 0.891 1.100; C 0.656 -0.666 -1.733; H 1.182 -1.616 -1.586; H -0.125 -0.820 -2.479; H 1.383 0.043 -2.143"}}, {"species": "I", "name": "iodine atom", "formula": "I", "smiles": "[I]", "spin": "doublet", "⟨S²⟩_in_ωB97M-V": 0.753}], "run_times": ["search over shapes, conformers and spins, with the learned potential OrbMol-v2, 2 runs (9 to 10 atoms): 23 to 30 s each on 4 vCPUs (AMD EPYC, Intel Xeon).", "PBE0-D3(BJ) relaxations and vibrations, in the DFT code, 3 runs (1 to 10 atoms): 6 to 108 s each on 4 vCPUs (AMD EPYC).", "single points in four functionals, with PBE0's charges and bond orders, in the DFT code, 3 runs (1 to 10 atoms): 7 to 80 s each on 4 vCPUs (AMD EPYC).", "PBE0 single points without and with spin–orbit coupling, in the DFT code, 3 runs (1 to 10 atoms): 4 to 42 s each on 4 vCPUs (AMD EPYC).", "CCSD(T) in a triple-zeta basis, and MP2 in a quadruple-zeta one, in the DFT code (10 atoms): 24 s on 16 vCPUs (AMD EPYC).", "CCSD(T) in a triple-zeta basis, and MP2 in a quadruple-zeta one, in the DFT code (9 atoms): 18 s on 8 vCPUs (AMD EPYC).", "CCSD(T) in a triple-zeta basis, and MP2 in a quadruple-zeta one, in the DFT code (1 atoms): 5 s on 4 vCPUs (AMD EPYC).", "PBE0-D3(BJ) single points of the two unrelaxed fragments, in the DFT code (9 atoms): 7 s on 4 vCPUs (AMD EPYC)."]}